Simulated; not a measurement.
{"formula": "Cs2TiOF4", "space_group": "Cmcm", "property": "phonon spectrum", "method": {"name": "harmonic phonons by finite displacements in r²SCAN", "program": "The DFT code for the forces and phonopy 4.13 for the interpolation, with our own scripts for the force constants and sums", "known_error": "In our tests of r²SCAN on insulators without moments, the highest optical frequency at Γ, without any longitudinal shift, was typically 1.3% from the measured one (91 crystals) and the entropy at 298 K 1.2% (62), with nine in ten within about 6 and 4%, but one soft polar mode was 30% too low."}, "notes": ["The force constants are from frozen waves at 6 distinct wavevectors, on a superlattice that is at least 12 Å across.", "The LO–TO splitting is from Born charges and ε∞ found by perturbation theory with r²SCAN.", "The optical frequencies at Γ are without the shift of the longitudinal modes.", "The sums over the modes are given whether or not the crystal survives to each temperature, and leave out anharmonicity and thermal expansion.", "An instability between the calculated wavevectors could be missed, as could a weak one to a uniform strain.", "The Debye temperature is that of a Debye spectrum with the same mean frequency, and can lie far from the usual one, which rests on the sound waves.", "The dispersion's lines are in the reciprocal axes of the conventional cell, and run from Γ up to the wave that doubles the primitive cell. A point with * is interpolated, which is least sure for the lowest branches, and can make a real mode imaginary. At ζ = 0 the longitudinal modes have their shift for that direction.", "Wavevectors q are in the reciprocal axes of the conventional cell. After ≡ comes the shortest equivalent one.", "The remaining notes are on the crystal's structure and ground state.", "In a wide-gap oxide of Ti, V, Nb, Ta, Mo or W, the gap in r²SCAN is typically 0 to 15% below the measured edge of absorption, by our tests."], "values": {"has_imaginary_modes": false, "highest_frequency_cm-1": 970, "optical_frequencies_at_gamma_cm-1": [43, 45, 47, 50, 51, 56, 56, 60, 64, 64, 68, 70, 71, 74, 83, 86, 91, 95, 100, 102, 113, 114, 119, 208, 226, 233, 234, 255, 264, 280, 293, 294, 300, 303, 305, 426, 434, 541, 545, 551, 553, 555, 556, 937, 938], "highest_longitudinal_frequency_at_gamma_cm-1": 970, "frequencies_at_zone_boundary_cm-1": {"q = (1, 0, 0) ≡ (0, 1, 0)": [26, 26, 33, 37, 41, 46, 50, 52, 53, 54, 56, 60, 64, 65, 65, 72, 89, 89, 90, 99, 100, 105, 106, 108, 117, 124, 212, 222, 232, 236, 261, 263, 288, 288, 295, 298, 302, 306, 426, 434, 543, 543, 553, 553, 554, 565, 938, 970], "q = (0, 0, 1/2)": [35, 35, 38, 38, 50, 50, 51, 51, 58, 58, 65, 65, 66, 66, 76, 76, 79, 79, 88, 88, 103, 103, 105, 105, 121, 121, 218, 218, 234, 234, 260, 260, 283, 283, 304, 304, 307, 307, 429, 429, 548, 548, 548, 548, 591, 591, 936, 936], "q = (1/2, 1/2, 0)": [36, 37, 38, 41, 46, 50, 55, 57, 59, 62, 63, 64, 64, 72, 74, 79, 82, 84, 85, 94, 95, 96, 106, 113, 122, 126, 210, 223, 241, 242, 250, 262, 280, 281, 296, 298, 321, 321, 430, 435, 537, 545, 546, 551, 563, 614, 936, 940], "q = (1, 0, 1/2) ≡ (0, 1, 1/2)": [41, 41, 44, 44, 48, 48, 52, 52, 56, 56, 56, 56, 65, 65, 81, 81, 86, 86, 90, 90, 100, 100, 105, 105, 117, 117, 219, 219, 234, 234, 258, 258, 281, 281, 304, 304, 308, 308, 429, 429, 545, 545, 548, 548, 579, 579, 946, 946], "q = (1/2, 1/2, 1/2)": [43, 43, 46, 46, 51, 51, 52, 52, 56, 56, 61, 61, 69, 69, 75, 75, 86, 86, 90, 90, 94, 94, 110, 110, 122, 122, 217, 217, 242, 242, 257, 257, 277, 277, 298, 298, 322, 322, 447, 447, 547, 547, 549, 549, 569, 569, 936, 936]}, "dispersion_cm-1": {"(ζ, 0, 0)": {"ζ = 0": [0, 0, 0, 43, 45, 47, 50, 51, 56, 56, 60, 63, 64, 68, 70, 71, 74, 83, 86, 95, 100, 100, 102, 114, 119, 147, 208, 226, 234, 235, 255, 264, 280, 293, 294, 299, 305, 310, 426, 434, 541, 545, 553, 555, 556, 628, 937, 938], "ζ = 1/2*": [37, 37, 40, 40, 46, 48, 55, 57, 59, 62, 63, 63, 68, 73, 76, 79, 79, 82, 86, 94, 95, 97, 105, 113, 123, 126, 209, 223, 241, 242, 249, 263, 280, 280, 296, 297, 320, 322, 430, 435, 537, 545, 547, 551, 563, 615, 934, 941], "ζ = 1": [26, 26, 33, 37, 41, 46, 50, 52, 53, 54, 56, 60, 64, 65, 65, 72, 89, 89, 90, 99, 100, 105, 106, 108, 117, 124, 212, 222, 232, 236, 261, 263, 288, 288, 295, 298, 302, 306, 426, 434, 543, 543, 553, 553, 554, 565, 938, 970]}, "(0, ζ, 0)": {"ζ = 0": [0, 0, 0, 43, 45, 47, 50, 51, 56, 56, 60, 63, 64, 68, 70, 71, 74, 86, 91, 95, 100, 102, 113, 114, 119, 126, 208, 226, 233, 234, 260, 264, 280, 294, 295, 299, 303, 305, 426, 434, 541, 545, 551, 555, 556, 564, 937, 970], "ζ = 1/2*": [16, 19, 29, 36, 42, 48, 50, 51, 53, 55, 56, 61, 64, 67, 69, 70, 85, 88, 91, 96, 100, 102, 110, 110, 122, 122, 210, 224, 232, 236, 260, 264, 283, 292, 295, 299, 303, 306, 426, 434, 542, 544, 552, 554, 555, 565, 938, 970], "ζ = 1": [26, 26, 33, 37, 41, 46, 50, 52, 53, 54, 56, 60, 64, 65, 65, 72, 89, 89, 90, 99, 100, 105, 106, 108, 117, 124, 212, 222, 232, 236, 261, 263, 288, 288, 295, 298, 302, 306, 426, 434, 543, 543, 553, 553, 554, 565, 938, 970]}, "(0, 0, ζ)": {"ζ = 0": [0, 0, 0, 43, 47, 48, 50, 51, 56, 56, 60, 63, 64, 68, 71, 71, 74, 83, 91, 95, 100, 102, 113, 114, 119, 127, 212, 226, 233, 234, 255, 264, 280, 293, 299, 300, 303, 305, 426, 434, 545, 551, 553, 555, 556, 613, 937, 938], "ζ = 1/4*": [18, 21, 36, 47, 48, 48, 49, 50, 53, 59, 60, 60, 66, 67, 69, 73, 79, 87, 88, 92, 95, 102, 107, 119, 120, 121, 213, 223, 233, 234, 257, 263, 281, 289, 303, 304, 304, 305, 427, 432, 546, 548, 551, 552, 570, 607, 937, 937], "ζ = 1/2": [35, 35, 38, 38, 50, 50, 51, 51, 58, 58, 65, 65, 66, 66, 76, 76, 79, 79, 88, 88, 103, 103, 105, 105, 121, 121, 218, 218, 234, 234, 260, 260, 283, 283, 304, 304, 307, 307, 429, 429, 548, 548, 548, 548, 591, 591, 936, 936]}}, "density_of_states": {"bin_width_cm-1": 50, "percent_of_modes": [12, 33, 9, 0, 8, 11, 5, 0, 4, 0, 6, 6, 1, 0, 0, 0, 0, 0, 4, 0]}, "mean_frequency_cm-1": 233, "mean_frequency_by_element_cm-1": {"Cs": 62, "Ti": 367, "O": 389, "F": 246}, "debye_temperature_of_the_mean_frequency_K": 447, "widest_gap_cm-1": 306, "branch_groups": [{"branches": 26, "range_cm-1": [0, 147], "kinetic_energy_percent": {"Cs": 46, "F": 40}}, {"branches": 2, "range_cm-1": [208, 226], "kinetic_energy_percent": {"F": 78, "O": 15}}, {"branches": 2, "range_cm-1": [232, 242], "kinetic_energy_percent": {"F": 75, "O": 18}}, {"branches": 2, "range_cm-1": [249, 264], "kinetic_energy_percent": {"F": 59, "Ti": 27, "O": 14}}, {"branches": 6, "range_cm-1": [277, 322], "kinetic_energy_percent": {"F": 59, "O": 31}}, {"branches": 2, "range_cm-1": [426, 447], "kinetic_energy_percent": {"F": 100}}, {"branches": 6, "range_cm-1": [537, 628], "kinetic_energy_percent": {"F": 64, "Ti": 35}}, {"branches": 2, "range_cm-1": [934, 970], "kinetic_energy_percent": {"O": 73, "Ti": 26}}], "zero_point_energy_meV_per_atom": 43.4, "vibrational_free_energy_meV_per_atom": {"50 K": 42, "100 K": 36, "200 K": 14, "298 K": -18, "600 K": -156, "1000 K": -396}, "vibrational_entropy_J_per_K_mol_atoms": {"50 K": 7.0, "100 K": 15.3, "200 K": 27.1, "298 K": 35.2, "600 K": 51.2, "1000 K": 63.6}, "isochoric_heat_capacity_J_per_K_mol_atoms": {"50 K": 9.7, "100 K": 14.5, "200 K": 19.3, "298 K": 21.5, "600 K": 23.8, "1000 K": 24.5}, "isochoric_specific_heat_at_298_K_J_per_g_K": 0.424, "mean_on_site_force_constant_N_per_m": {"Cs": 35, "Ti": 582, "O": 244, "F": 103}, "rms_displacement_along_one_axis_at_298_K_Å": {"Cs": 0.149, "Ti": 0.124, "O": 0.187, "F": 0.201}, "rms_displacement_along_one_axis_at_0_K_Å": {"Cs": 0.049, "Ti": 0.048, "O": 0.079, "F": 0.083}, "rms_displacement_by_axis_at_298_K_Å": {"Cs": {"a": 0.14, "b": 0.157, "c": 0.149}, "Ti": {"a": 0.115, "b": 0.13, "c": 0.127}, "O": {"a": 0.161, "b": 0.132, "c": 0.249}, "F": {"a": 0.188, "b": 0.228, "c": 0.185}}}, "structure": {"cell": {"a": 6.348, "b": 15.018, "c": 7.025}, "sites": [["Cs", "4c", 0, 0.0482, 0.25], ["Cs", "4c", 0, 0.7377, 0.25], ["Ti", "4c", 0, 0.3648, 0.25], ["O", "4c", 0, 0.2537, 0.25], ["F", "16h", 0.2084, 0.3944, 0.0648]], "relaxed_in": "r²SCAN", "starting_structure": "a calculated one from the Open Quantum Materials Database"}, "ground_state": {"method": "r²SCAN", "program": "dft", "energy_above_hull_meV_per_atom": 18, "magnetic_order": "none"}, "notes_on_the_results": {"notes": ["The zone's boundary is listed only where a wave doubles the cell. The softest mode there has 72% of its kinetic energy on Cs and 17% on F, and moves the atoms mostly along c. Cs moves furthest."]}, "run_times": {"this_property": ["r²SCAN single point, 15 runs (16 atoms, 48 k-points): 18 to 46 s each on 4 vCPUs (Intel Xeon), summing to 8.6 min.", "r²SCAN single point, 47 runs (32 atoms, 24 k-points): 10 to 40 s each on 16 vCPUs, summing to 17 min.", "r²SCAN DFPT permittivity and Born charges with their ground state (16 atoms, 36 k-points, further k-points of its own for the field's response): 11 s on 16 vCPUs (AMD EPYC).", "phonopy, phonon spectrum and thermal properties from given force constants (16 atoms): 4 s on 4 vCPUs (AMD EPYC).", "phonopy, phonon density of states from given force constants (16 atoms): 3 s on 4 vCPUs (AMD EPYC).", "phonopy, phonon dispersion from given force constants (16 atoms): 2 s on 4 vCPUs (AMD EPYC).", "Together these used 5.1 vCPU-hours."]}}